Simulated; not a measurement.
{"formula": "Ca4Mg4Fe3H22", "space_group": "P-43m", "property": "Seebeck coefficient against doping and temperature", "of": {"carriers": "holes"}, "method": {"name": "Boltzmann equation at a constant relaxation time, on r²SCAN's bands with spin–orbit coupling", "program": "The DFT code and BoltzTraP2 26.3.1", "known_error": "In our only tests with gaps over 1 eV in r²SCAN, on three oxides and TiCoSb, whose gaps reach 2.2 eV, it fell short of all 14 measured coefficients, typically by a third."}, "notes": ["BoltzTraP2 interpolated the bands from 33 k-points that symmetry leaves distinct, and misses further points near the edges by about 1 meV.", "Each mass is that of one parabolic band with as many holes and the same conductivity or Seebeck coefficient.", "While one sign of carrier conducts, the coefficient depends on how the relaxation time changes with energy, and not on its length. The second set of values has scattering in proportion to the density of states, which in doped crystals missed measurements by more, nearly always falling short, and sometimes had the wrong sign.", "Doping only moves the Fermi level in the static crystal's bands, which is crude at 10²¹ per cm³. Phonon drag and polarons are left out, and whether the crystal can be so doped or so heated isn't calculated.", "The remaining notes are on the crystal's structure and ground state.", "The gap in r²SCAN is typically 20 to 30% too narrow, by our tests."], "caution": "Some of these results are doubtful; see the notes after them.", "structure": {"cell": {"a": 6.635}, "sites": [["Ca", "4e", 0.2075, 0.2075, 0.2075], ["Mg", "4e", 0.711, 0.711, 0.711], ["Fe", "3c", 0, 0.5, 0.5], ["H", "4e", 0.8712, 0.8712, 0.8712], ["H", "6g", 0.2363, 0.5, 0.5], ["H", "12h", 0.263, 0.5, 0]], "relaxed_in": "r²SCAN", "starting_structure": "a calculated one from the Materials Project"}, "values": {"net_doping_per_cm3": [1e+18, 1e+19, 1e+20, 1e+21], "seebeck_coefficient_microvolt_per_K": {"300 K": [820, 622, 423, 225], "600 K": [909, 711, 513, 317], "900 K": [962, 764, 566, 369]}, "seebeck_coefficient_with_scattering_by_density_of_states_microvolt_per_K": {"300 K": [792, 594, 395, 196], "600 K": [900, 703, 505, 311], "900 K": [966, 798, 600, 405]}, "conductivity_over_relaxation_time_1e18_per_ohm_m_s": {"300 K": [0.0018, 0.018, 0.18, 1.7], "600 K": [0.0011, 0.011, 0.11, 1.0], "900 K": [0.00088, 0.0088, 0.087, 0.86]}, "fermi_level_below_the_valence_band_top_eV": {"300 K": [-0.2, -0.14, -0.08, -0.02], "600 K": [-0.45, -0.33, -0.22, -0.09], "900 K": [-0.72, -0.54, -0.36, -0.18]}, "conductivity_mass_in_electron_masses": {"300 K": [16, 16, 16, 17], "600 K": [27, 27, 27, 28], "900 K": [32, 32, 32, 33]}, "seebeck_mass_in_electron_masses": {"300 K": [13, 13, 12, 12], "600 K": [12, 13, 13, 13], "900 K": [13, 13, 13, 13]}, "highest_power_factor_over_relaxation_time_1e10_W_per_m_K2_s": {"300 K": 8.4, "600 K": 10, "900 K": 12}, "doping_at_that_power_factor_per_cm3": {"300 K": 1e+21, "600 K": 1e+21, "900 K": 1e+21}, "seebeck_coefficient_at_that_power_factor_microvolt_per_K": {"300 K": 225, "600 K": 317, "900 K": 369}, "gap_of_these_bands_eV": 1.98}, "ground_state": {"method": "r²SCAN", "program": "dft", "energy_above_hull_meV_per_atom": 0, "magnetic_order": "none"}, "notes_on_the_results": {"notes": ["The holes are so heavy that they may hop rather than move in bands, which the calculation assumes.", "The bands have a gap of 1.98 eV, against a gap of 2.00 eV without spin–orbit coupling.", "Within 0.3 eV of their top, the valence bands have maxima at Γ (one valley, shared by 2 bands), at Γ (one valley, 0.05 eV lower), at a point near k = (0.35, 0, 0) (6 valleys, in one spin–orbit branch, 0.11 eV lower), at a point near k = (0.27, 0.25, 0.03) (one valley, in one spin–orbit branch, 0.14 eV lower) and further off at other points. Here k is in the reciprocal axes of the conventional cell. Valleys with a barrier of under 15 meV between them count as one. Where the coupling parts the spins, a valley that is named for a point may lie beside it.", "At 900 K and light doping, the undoped crystal's own electrons and holes shrink the second set's values, which then hang on the gap.", "The highest power factor is sought among the dopings of 10¹⁷ to 10²¹ per cm³ that give the coefficient the carriers' own sign, and leave the Fermi level within 0.5 eV of the gap. At 300, 600 and 900 K it is still rising at one of those limits."]}, "run_times": {"this_property": ["r²SCAN+SOC single point with band energies, 2 runs (33 atoms, 32 k-points): 15 s (bands at 14 k-points) and 31 s (bands at 43 k-points) on 16 vCPUs (AMD EPYC).", "BoltzTraP2, band interpolation and Boltzmann transport (33 atoms, 26 bands, 33 irreducible k-points): 7 s on 4 vCPUs (AMD EPYC).", "BoltzTraP2, band interpolation and search for valleys (33 atoms, 26 bands, 33 irreducible k-points): 4 s on 4 vCPUs (AMD EPYC).", "Together these used 13 vCPU-minutes."]}}